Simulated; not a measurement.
{"formula": "Ag2CuCoO4", "space_group": "P2/m", "property": "electric field gradients and quadrupole couplings", "method": {"name": "r²SCAN+U (U = 3 eV on Cu and 2.3 eV on Co)", "program": "dft", "known_error": "In our tests on 74 crystals, none a known magnet or with a U, 83 quadrupole couplings lay typically 10% from the measured ones, but small ones can be far off, and in four salts with nearly degenerate d orbitals Fe's Mössbauer splittings were mostly 1.6 to 3 times too large."}, "notes": ["The gradients are for atoms at rest. Vzz is the tensor's principal value of largest size. A coupling is the size of eQVzz/h, for the isotope's tabulated quadrupole moment Q (Stone, IAEA, INDC(NDS)-0833, 2021). A site's number counts its element's sites in the structure's order.", "The gradients are those of the magnetic state, whose order, uneven filling of the orbitals or slight distortion can give a site a gradient or an asymmetry that the structure's symmetry forbids. Where it makes a site's atoms differ, the largest is given. An NQR line leaves out the hyperfine field of that order, which would split it.", "The remaining notes are on the crystal's structure and ground state.", "In our tests on ten oxides and oxychlorides of divalent Cu, the gap in r²SCAN with a U missed measured ones by 0.4 eV on average, and was from 1.0 too narrow to 0.4 too wide.", "r²SCAN+U can choose the wrong magnetic order, or give one to a crystal that really has none.", "Where Cu is beyond divalent, the gap and the moments can be false: r²SCAN with a U gave both to LaCuO₃, whose films are paramagnetic metals (Wang et al., arXiv:2504.07369, 2025)."], "values": {"sites": {"Ag1": {"Vzz_1e21_V_per_m2": -17.1, "asymmetry": 0.07}, "Ag2": {"Vzz_1e21_V_per_m2": -16.7, "asymmetry": 0.03}, "Cu": {"Vzz_1e21_V_per_m2": 1.71, "asymmetry": 0.02, "Vzz_axis": "at 85° to its shortest bond (to O)", "isotope": "63Cu", "quadrupole_coupling_size_MHz": 9.11, "highest_NQR_line_MHz": 4.56}, "Co": {"Vzz_1e21_V_per_m2": -1.45, "asymmetry": 0.33, "isotope": "59Co", "quadrupole_coupling_size_MHz": 14.8, "highest_NQR_line_MHz": 3.13}, "O1": {"Vzz_1e21_V_per_m2": 3.36, "asymmetry": 0.53, "isotope": "17O", "quadrupole_coupling_size_MHz": 2.08, "highest_NQR_line_MHz": 0.594}, "O2": {"Vzz_1e21_V_per_m2": 2.73, "asymmetry": 0.39, "isotope": "17O", "quadrupole_coupling_size_MHz": 1.69, "highest_NQR_line_MHz": 0.492}}}, "structure": {"cell": {"a": 5.061, "b": 2.908, "c": 6.363, "beta": 105.47}, "sites": [["Ag", "1a", 0, 0, 0], ["Ag", "1e", 0.5, 0.5, 0], ["Cu", "1f", 0, 0.5, 0.5], ["Co", "1g", 0.5, 0, 0.5], ["O", "2m", 0.1246, 0, 0.3384], ["O", "2n", 0.3975, 0.5, 0.6595]], "relaxed_in": "r²SCAN+U (U = 3 eV on Cu and 2.3 eV on Co)", "starting_structure": "a calculated one, made by putting other elements into a structure from the Materials Project or the Crystallography Open Database and relaxing it with the learned potential PET-OMat"}, "ground_state": {"method": "r²SCAN+U", "program": "dft", "energy_above_hull_meV_per_atom": 13, "magnetic_order": "antiferromagnetic"}, "notes_on_the_results": {"notes": ["By Löwdin's projections, Cu's d orbitals hold 9.08 electrons, and dxy + dx²−y² − (dxz + dyz)/2 − dz² is −0.02, with z along the axis of Vzz. These counts move charge from anions to cations, so they compare only between sites with like neighbours, and to about 0.03 electron. A positive imbalance makes Vzz more positive, but uneven p orbitals, which aren't counted, often outweigh it."]}, "run_times": {"this_property": ["r²SCAN+U single point with electric field gradients (16 atoms, 210 k-points, spin-polarised): 35 s on 16 vCPUs (AMD EPYC).", "r²SCAN+U single point (16 atoms, 210 k-points, spin-polarised): 43 s on 16 vCPUs (AMD EPYC).", "Together these used 21 vCPU-minutes."]}}